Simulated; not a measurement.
{"formula": "Au6ZnBi", "space_group": "P4/mmm", "property": "orbital make-up of the electronic states", "method": {"name": "r²SCAN, with Löwdin's projections of the states", "program": "our DFT code", "known_error": "In our tests on 61 crystals, our DFT code and VASP agreed within 0.05 eV on a centre and 1 point on a share nine times in ten, but another choice of orbitals often changes a share by 10 to 60% of itself, and typically moves a centre by 0.1 eV, or by 0.3 for an early metal's d and 0.7 for a metal's p."}, "notes": ["Our DFT code projects the states on free atoms' orbitals, made orthogonal by Löwdin's method, and our own script averages over energy, so counts and shares are approximate.", "A shell's centre is the mean energy of the middle 80% of its filled states, over all its element's atoms, and its marks are the means around their 10% and 90% points. Its count includes its share of the bonds, so a formally empty shell has one too.", "In our tests against measurement (in arXiv:1505.05245 and arXiv:2007.11150), r²SCAN put the d states of Zn and Cd 1.6 to 3.2 eV too high.", "Energies are from the Fermi level, and states are counted down to −12 eV, or −17 for Zn 3d, Bi 6s and Bi 6p. A shell may have gaps between its marks, so its centre is a mean and needn't be a level. Weight in a distant band can pull a mark far out, and the centre too.", "Densities of states are of both spins, and are converged to about 5%, except beside narrow peaks and in dips. Those at the Fermi level are averaged over about 0.1 eV, so beside a steep edge they take in its tail.", "These states are calculated without spin–orbit coupling, which would split Au 5d and Bi 6p."], "caution": "Some of these results are doubtful; see the notes after them.", "values": {"filled_shells": {"Au 5d": {"electrons_per_atom": 9.8, "centre_eV": -4.47, "lower_mark_eV": -6.2, "upper_mark_eV": -2.7}, "Zn 3d": {"electrons_per_atom": 10.0, "centre_eV": -7.81, "lower_mark_eV": -7.9, "upper_mark_eV": -7.0}, "Bi 6s": {"electrons_per_atom": 1.9, "centre_eV": -11.02, "lower_mark_eV": -12.5, "upper_mark_eV": -3.3}, "Bi 6p": {"electrons_per_atom": 3.4, "centre_eV": -3.85, "lower_mark_eV": -7.0, "upper_mark_eV": -0.5}}, "states_at_the_fermi_level_per_eV_per_atom": 0.39, "mean_states_per_eV_per_atom_in_ranges_from_the_fermi_level": {"−1.5 to 0 eV": 0.39, "−0.3 to 0 eV": 0.32, "0 to 0.3 eV": 0.4, "0 to 1.5 eV": 0.28}, "shares_at_the_fermi_level_percent": {"Bi 6p": 25, "Au 5d": 20, "Bi 6s": 1, "the rest": 54}, "states_at_the_fermi_level_per_eV_per_atom_of_its_element": {"Au 5d": 0.1, "Zn 3d": 0.007, "Bi 6s": 0.036, "Bi 6p": 0.77}}, "structure": {"cell": {"a": 4.161, "c": 8.619}, "sites": [["Au", "1a", 0, 0, 0], ["Au", "1b", 0, 0, 0.5], ["Au", "4i", 0, 0.5, 0.2245], ["Zn", "1c", 0.5, 0.5, 0], ["Bi", "1d", 0.5, 0.5, 0.5]], "relaxed_in": "r²SCAN", "starting_structure": "a calculated one from the Alexandria database"}, "ground_state": {"method": "r²SCAN", "program": "our DFT code", "energy_above_hull_meV_per_atom": 95, "magnetic_order": "none"}, "notes_on_the_results": {"notes": ["Within 1.5 eV of the Fermi level the density of states, per eV and atom and averaged over about 0.1 eV, is highest (0.56) at −1.20 eV. It stays above half of that from −1.43 to +0.38 eV. Within 1.5 eV of the Fermi level it is lowest (0.18) at +0.75 eV.", "The rest of the states lies in shells that aren't named, such as most elements' outer s, or in no orbital, as between the atoms. At the Fermi level it is so large that the named shells are a poor description. Most metals' empty p shells aren't projected on, so their neighbours' counts and shares take in part of that weight."]}, "run_times": {"this_property": ["Our DFT code, r²SCAN single point with density of states (8 atoms, 324 k-points, 2,048-point k-mesh for the density of states): 19 s on 16 vCPUs (Intel Xeon)."]}}